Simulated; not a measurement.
{"formula": "AgGeNbO5", "space_group": "C2/c", "property": "dielectric response", "method": {"name": "r²SCAN perturbation theory, at 0 K", "program": "dft"}, "notes": ["The indices and the reflectance, at normal incidence, hold well below the gap and above the vibrations, and the polarisability is by Clausius and Mossotti's relation. A single permittivity is a mean over directions, and the single index and the reflectance follow from the mean electronic permittivity. The principal indices are listed lowest first, and the birefringence is their spread.", "Tensors have x along a and y in the plane of a and b, and a Born tensor is that of the atom at its site's listed position, with a row for each direction of the field. An element's sites are numbered in the structure's order.", "The listed frequencies are harmonic, at Γ and transverse, with each degenerate set given once, and a negative one is imaginary. Stability away from Γ wasn't calculated.", "The remaining notes are on the crystal's structure and ground state.", "r²SCAN puts Cu's and Ag's filled d levels too high, so such a compound's gap is typically 0.8 to 1.5 eV too narrow, and can close."], "caution": "Some of these results are doubtful; see the notes after them.", "structure": {"cell": {"a": 6.872, "b": 9.044, "c": 7.458, "beta": 114.95}, "sites": [["Ag", "4e", 0, 0.3287, 0.25], ["Ge", "4e", 0, 0.6853, 0.25], ["Nb", "4a", 0, 0, 0], ["O", "4e", 0, 0.0629, 0.25], ["O", "8f", 0.0988, 0.2029, 0.6147], ["O", "8f", 0.1987, 0.4327, 0.9109]], "relaxed_in": "r²SCAN", "starting_structure": "a calculated one from the Alexandria database"}, "values": {"static_permittivity": null, "electronic_permittivity": 4.74, "ionic_permittivity": null, "refractive_index": 2.18, "principal_refractive_indices": [2.123, 2.133, 2.27], "birefringence": 0.147, "reflectance_below_the_gap": 0.137, "electronic_polarisability_Å3_per_formula_unit": 13.9, "static_permittivity_tensor": null, "electronic_permittivity_tensor": [[4.57, 0, -0.19], [0, 4.55, 0], [-0.19, 0, 5.09]], "born_charges_e": [{"site": "Ag", "mean": 1.42, "tensor": [[1.51, 0, 0.19], [0, 1.48, 0], [0.27, 0, 1.29]]}, {"site": "Ge", "mean": 4.08, "tensor": [[3.89, 0, 0.89], [0, 4.56, 0], [-0.22, 0, 3.79]]}, {"site": "Nb", "mean": 7.85, "tensor": [[7.32, 0.27, -1.52], [0.78, 6.61, -0.17], [-0.34, 0.86, 9.64]]}, {"site": "O1", "mean": -3.32, "tensor": [[-2.1, 0, 2.38], [0, -1.55, 0], [2.28, 0, -6.32]]}, {"site": "O2", "mean": -2.42, "tensor": [[-1.79, 0.23, 0.22], [0.02, -3.34, -1.02], [0.19, -1.06, -2.15]]}, {"site": "O3", "mean": -2.59, "tensor": [[-3.52, -0.98, -1.19], [-1.14, -2.21, -0.53], [-1.18, -0.55, -2.05]]}], "infrared_active_frequencies_cm-1": [-144, 33, 94, 105, 128, 144, 157, 213, 214, 241, 241, 267, 278, 315, 359, 392, 405, 420, 465, 465, 674, 688, 719, 840], "permittivity_that_each_adds": null, "other_optical_frequencies_cm-1": [27, 39, 92, 98, 130, 146, 207, 226, 294, 305, 318, 362, 407, 412, 461, 465, 671, 718, 728, 886, 916], "highest_polar_longitudinal_frequency_cm-1": 871}, "ground_state": {"method": "r²SCAN", "program": "dft", "energy_above_hull_meV_per_atom": 25, "magnetic_order": "none"}, "notes_on_the_results": {"notes": ["The static permittivity is too unsure to count as a result. A vibration at Γ is imaginary, at 144i cm⁻¹, so in r²SCAN the crystal would distort, unless zero-point motion or heat holds it. The ions' response holds only at a minimum. Moving the atoms along the vibration at 144i cm⁻¹ would lower the space group to Cc. From the electrons and the real vibrations alone, the static permittivity would be 18.9 along b, and from 21.6 to 30.9 in the plane of a and c, with a mean of 23.8. That leaves out a polar vibration that came out imaginary or at zero, so a real crystal's value may be far higher for a field along that vibration's dipole.", "The lowest optical vibration's kinetic energy is 60% Nb, 28% O and 12% Ge, and the highest one's 95% O.", "By site, the lowest vibration's kinetic energy is 60% Nb, 12% Ge and 10% O3.", "The structure's symmetry forbids piezoelectricity."], "on_the_method": {"known_error": "In our tests against measurements, in r²SCAN, electronic permittivities under 5, in transition metals' compounds, were typically 10% off (4 crystals)."}}, "run_times": {"this_property": ["r²SCAN DFPT Γ-point phonons, permittivity and Born charges with their ground state (16 atoms, 84 k-points, further k-points of its own for the field's response): 73 s on 16 vCPUs (AMD EPYC)."]}}